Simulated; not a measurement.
{"formula": "Sc2ZrZn8", "space_group": "Immm", "property": "plasma frequency and Fermi velocity", "method": {"name": "r²SCAN", "program": "The DFT code and BoltzTraP2 26.3.1", "known_error": "In our tests on 28 metals, its plasma frequencies missed the measured ones by 13% in the median and were mostly too high, most of all in the magnets Fe and FeSn, at 1.7 and 2.6 times the measured."}, "notes": ["BoltzTraP2 interpolated the bands from 1331 irreducible k-points. The sums over the Fermi surface are at 300 K, without spin–orbit coupling. The plasma frequency is Drude's, unscreened. All electrons are taken to have one mean free path λ, which isn't calculated. Correlations that make electrons heavier are left out."], "structure": {"cell": {"a": 4.626, "b": 5.563, "c": 13.91}, "sites": [["Sc", "4i", 0, 0, 0.3121], ["Zr", "2b", 0, 0.5, 0.5], ["Zn", "4f", 0.2528, 0.5, 0], ["Zn", "4j", 0.5, 0, 0.2014], ["Zn", "8l", 0, 0.2278, 0.1251]], "relaxed_in": "r²SCAN", "starting_structure": "a calculated one from the Alexandria database"}, "values": {"plasma_frequency_eV": 3.56, "rms_fermi_velocity_1e5_m_per_s": 3.94, "resistivity_times_mean_free_path_1e-16_ohm_m2": 16.8, "lowest_plasma_frequency_eV": 2.87, "highest_plasma_frequency_eV": 4.04, "resistivity_times_mean_free_path_along_best_axis_1e-16_ohm_m2": 13.4, "resistivity_times_mean_free_path_along_worst_axis_1e-16_ohm_m2": 22.6}, "ground_state": {"method": "r²SCAN", "program": "dft", "energy_above_hull_meV_per_atom": 64, "magnetic_order": "none"}, "notes_on_the_results": {"notes": ["The plasma frequency is 4.04 eV along b, 3.68 along a and 2.87 along c, with a root mean square of 3.56. On their own k-mesh, these sums have 0.51 states per eV and atom at the Fermi level.", "The resistivity times λ is 13.4 × 10⁻¹⁶ Ω m² along b, 16.6 along a and 22.6 along c, with a harmonic mean of 16.8."]}, "run_times": {"this_property": ["r²SCAN single point with band energies, 7 runs (11 atoms, 240 k-points): from 9 s (bands at 79 k-points) to 33 s (bands at 1,331 k-points) on 16 vCPUs (AMD EPYC), summing to 2.0 min.", "BoltzTraP2, band interpolation and Boltzmann transport, 4 runs (11 atoms, 5 bands): from 5 s (79 irreducible k-points) to 14 s (1,331 irreducible k-points) on 4 vCPUs (AMD EPYC), summing to 31 s.", "Together these used 34 vCPU-minutes."]}}